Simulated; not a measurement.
{"series": "A molecule breaks one of a surface atom's bonds (the etchant: HX; the proton's relay: none; the surface: Si(100)-(2×1), with one X on each dimer atom; the site: 1; the bond: to *O (a back bond); the atom's end groups: X; the atom's bonds to the solid: 3; the O atoms in its back bonds: 2)", "what_changes": "the halogen X", "about": "These values are gathered from the members' own records, and the series may have further members that aren't given here. A pair of members is compared in the methods that have both. The methods disagree on it if two put it in opposite orders, each by more than any stated margin, and it's otherwise too close to tell if one is within that margin. Signs are counted likewise. A percentage is null where the mean size is within the margin. Agreement between methods doesn't show that they're right.", "quantities": [{"quantity": "the barrier from the lowest earlier minimum on the surface to the saddle, in eV", "methods_and_checks": ["Plane-wave PAW DFT on slabs in VASP 6.6.1, with no zero-point terms. A learned potential proposed the structures, r²SCAN+rVV10 converged them, and any other method is a single point on those. Where 17 saddles from the same search were set against experiments, mostly for small molecules on silicon and metals, r²SCAN+rVV10's energy from the gas was off by 0.38 eV on average (70% of their mean size), and too low in 16. Against seven measured activation energies of eliminations from silanes, halodisilanes and germanes in the gas, r²SCAN+rVV10 with zero-point terms was off by 0.18 eV on average (8%), and missed our mark on the changes between like reactions (0.28 eV off, or about 100% of their mean size). On those molecules ωB97M-V (7%) and CCSD(T) (5%) met our marks. The highest step of one atom's removal didn't predict the measured activation energies of eight whole etches of Si and SiO₂, and missed our mark. Three of those, all by halogens or their atoms, had a stage for which no path to a stable product was found, and the other five were off by 0.8 eV on average (about 80%). These checks, and any counts of repeated searches, are from calculations in our DFT code, another code. The quickest 26 of 28 steps that were searched afresh in both codes had the same sort of outcome, though in one a search found only a part of the path. Their r²SCAN+rVV10 barriers and other energies differed by a mean 0.018 eV (under 2%), and by at most 0.05 eV but for two reaction energies (0.13 and 0.28 eV), whose searches probably found different products. The other 2 weren't compared. RPBE has no dispersion term, so can put a state that dispersion binds, as it does a large adsorbed molecule, far too high. The methods' agreement is therefore also counted without it. A value “on a cluster” is a hybrid's on the slab, corrected to the named method on a cluster that is cut from it, and so isn't independent of that hybrid's."], "members": [{"member": "F", "r²SCAN+rVV10": 0.83, "CCSD(T) on a cluster": 1.02, "HSE06-D3(BJ)": 0.91, "rev-vdW-DF2": 0.74, "RPBE": 0.85, "ωB97M-V on a cluster": 0.9}, {"member": "Cl", "r²SCAN+rVV10": 1.49, "CCSD(T) on a cluster": 1.79, "HSE06-D3(BJ)": 1.54, "rev-vdW-DF2": 1.33, "RPBE": 1.93, "ωB97M-V on a cluster": 1.65}], "agreement": {"margin": 0.03, "all methods but CCSD(T) on a cluster and RPBE and ωB97M-V on a cluster": {"on_each_member's_sign": {"agree": 2, "disagree": 0}, "on_each_pair's_order": {"agree": 1, "disagree": 0}}, "all methods": {"on_each_member's_sign": {"agree": 2, "disagree": 0}, "on_each_pair's_order": {"agree": 1, "disagree": 0}}, "HSE06-D3(BJ) against r²SCAN+rVV10": {"on_each_member's_sign": {"agree": 2, "disagree": 0}, "on_each_pair's_order": {"agree": 1, "disagree": 0}, "mean_difference": 0.065, "mean_absolute_difference_as_percent_of_the_mean_size": 5.6, "mean_absolute_difference_in_changes_between_members_as_percent_of_their_mean_size": 4.5}, "rev-vdW-DF2 against r²SCAN+rVV10": {"on_each_member's_sign": {"agree": 2, "disagree": 0}, "on_each_pair's_order": {"agree": 1, "disagree": 0}, "mean_difference": -0.125, "mean_absolute_difference_as_percent_of_the_mean_size": 10.8, "mean_absolute_difference_in_changes_between_members_as_percent_of_their_mean_size": 10.6}, "CCSD(T) on a cluster against r²SCAN+rVV10": {"on_each_member's_sign": {"agree": 2, "disagree": 0}, "on_each_pair's_order": {"agree": 1, "disagree": 0}, "mean_difference": 0.245, "mean_absolute_difference_as_percent_of_the_mean_size": 21.1, "mean_absolute_difference_in_changes_between_members_as_percent_of_their_mean_size": 16.7}, "RPBE against r²SCAN+rVV10": {"on_each_member's_sign": {"agree": 2, "disagree": 0}, "on_each_pair's_order": {"agree": 1, "disagree": 0}, "mean_difference": 0.23, "mean_absolute_difference_as_percent_of_the_mean_size": 19.8, "mean_absolute_difference_in_changes_between_members_as_percent_of_their_mean_size": 63.6}, "ωB97M-V on a cluster against r²SCAN+rVV10": {"on_each_member's_sign": {"agree": 2, "disagree": 0}, "on_each_pair's_order": {"agree": 1, "disagree": 0}, "mean_difference": 0.115, "mean_absolute_difference_as_percent_of_the_mean_size": 9.9, "mean_absolute_difference_in_changes_between_members_as_percent_of_their_mean_size": 13.6}}}, {"quantity": "the largest rise on the whole way from the reactants to the products, any desorption included, in eV", "methods_and_checks": ["Plane-wave PAW DFT on slabs in VASP 6.6.1, with no zero-point terms. A learned potential proposed the structures, r²SCAN+rVV10 converged them, and any other method is a single point on those. Where 17 saddles from the same search were set against experiments, mostly for small molecules on silicon and metals, r²SCAN+rVV10's energy from the gas was off by 0.38 eV on average (70% of their mean size), and too low in 16. Against seven measured activation energies of eliminations from silanes, halodisilanes and germanes in the gas, r²SCAN+rVV10 with zero-point terms was off by 0.18 eV on average (8%), and missed our mark on the changes between like reactions (0.28 eV off, or about 100% of their mean size). On those molecules ωB97M-V (7%) and CCSD(T) (5%) met our marks. The highest step of one atom's removal didn't predict the measured activation energies of eight whole etches of Si and SiO₂, and missed our mark. Three of those, all by halogens or their atoms, had a stage for which no path to a stable product was found, and the other five were off by 0.8 eV on average (about 80%). These checks, and any counts of repeated searches, are from calculations in our DFT code, another code. The quickest 26 of 28 steps that were searched afresh in both codes had the same sort of outcome, though in one a search found only a part of the path. Their r²SCAN+rVV10 barriers and other energies differed by a mean 0.018 eV (under 2%), and by at most 0.05 eV but for two reaction energies (0.13 and 0.28 eV), whose searches probably found different products. The other 2 weren't compared. RPBE has no dispersion term, so can put a state that dispersion binds, as it does a large adsorbed molecule, far too high. The methods' agreement is therefore also counted without it. A value “on a cluster” is a hybrid's on the slab, corrected to the named method on a cluster that is cut from it, and so isn't independent of that hybrid's."], "members": [{"member": "F", "r²SCAN+rVV10": 0.83, "CCSD(T) on a cluster": 1.02, "HSE06-D3(BJ)": 0.91, "rev-vdW-DF2": 0.74, "RPBE": 0.93, "ωB97M-V on a cluster": 0.9}, {"member": "Cl", "r²SCAN+rVV10": 1.49, "CCSD(T) on a cluster": 1.79, "HSE06-D3(BJ)": 1.54, "rev-vdW-DF2": 1.33, "RPBE": 1.98, "ωB97M-V on a cluster": 1.65}], "agreement": {"margin": 0.03, "all methods but CCSD(T) on a cluster and RPBE and ωB97M-V on a cluster": {"on_each_member's_sign": {"agree": 2, "disagree": 0}, "on_each_pair's_order": {"agree": 1, "disagree": 0}}, "all methods": {"on_each_member's_sign": {"agree": 2, "disagree": 0}, "on_each_pair's_order": {"agree": 1, "disagree": 0}}, "HSE06-D3(BJ) against r²SCAN+rVV10": {"on_each_member's_sign": {"agree": 2, "disagree": 0}, "on_each_pair's_order": {"agree": 1, "disagree": 0}, "mean_difference": 0.065, "mean_absolute_difference_as_percent_of_the_mean_size": 5.6, "mean_absolute_difference_in_changes_between_members_as_percent_of_their_mean_size": 4.5}, "rev-vdW-DF2 against r²SCAN+rVV10": {"on_each_member's_sign": {"agree": 2, "disagree": 0}, "on_each_pair's_order": {"agree": 1, "disagree": 0}, "mean_difference": -0.125, "mean_absolute_difference_as_percent_of_the_mean_size": 10.8, "mean_absolute_difference_in_changes_between_members_as_percent_of_their_mean_size": 10.6}, "CCSD(T) on a cluster against r²SCAN+rVV10": {"on_each_member's_sign": {"agree": 2, "disagree": 0}, "on_each_pair's_order": {"agree": 1, "disagree": 0}, "mean_difference": 0.245, "mean_absolute_difference_as_percent_of_the_mean_size": 21.1, "mean_absolute_difference_in_changes_between_members_as_percent_of_their_mean_size": 16.7}, "RPBE against r²SCAN+rVV10": {"on_each_member's_sign": {"agree": 2, "disagree": 0}, "on_each_pair's_order": {"agree": 1, "disagree": 0}, "mean_difference": 0.295, "mean_absolute_difference_as_percent_of_the_mean_size": 25.4, "mean_absolute_difference_in_changes_between_members_as_percent_of_their_mean_size": 59.1}, "ωB97M-V on a cluster against r²SCAN+rVV10": {"on_each_member's_sign": {"agree": 2, "disagree": 0}, "on_each_pair's_order": {"agree": 1, "disagree": 0}, "mean_difference": 0.115, "mean_absolute_difference_as_percent_of_the_mean_size": 9.9, "mean_absolute_difference_in_changes_between_members_as_percent_of_their_mean_size": 13.6}}}, {"quantity": "the saddle's energy from the gas, in eV", "methods_and_checks": ["Plane-wave PAW DFT on slabs in VASP 6.6.1, with no zero-point terms. A learned potential proposed the structures, r²SCAN+rVV10 converged them, and any other method is a single point on those. Where 17 saddles from the same search were set against experiments, mostly for small molecules on silicon and metals, r²SCAN+rVV10's energy from the gas was off by 0.38 eV on average (70% of their mean size), and too low in 16. Against seven measured activation energies of eliminations from silanes, halodisilanes and germanes in the gas, r²SCAN+rVV10 with zero-point terms was off by 0.18 eV on average (8%), and missed our mark on the changes between like reactions (0.28 eV off, or about 100% of their mean size). On those molecules ωB97M-V (7%) and CCSD(T) (5%) met our marks. The highest step of one atom's removal didn't predict the measured activation energies of eight whole etches of Si and SiO₂, and missed our mark. Three of those, all by halogens or their atoms, had a stage for which no path to a stable product was found, and the other five were off by 0.8 eV on average (about 80%). These checks, and any counts of repeated searches, are from calculations in our DFT code, another code. The quickest 26 of 28 steps that were searched afresh in both codes had the same sort of outcome, though in one a search found only a part of the path. Their r²SCAN+rVV10 barriers and other energies differed by a mean 0.018 eV (under 2%), and by at most 0.05 eV but for two reaction energies (0.13 and 0.28 eV), whose searches probably found different products. The other 2 weren't compared. RPBE has no dispersion term, so can put a state that dispersion binds, as it does a large adsorbed molecule, far too high. The methods' agreement is therefore also counted without it. A value “on a cluster” is a hybrid's on the slab, corrected to the named method on a cluster that is cut from it, and so isn't independent of that hybrid's."], "members": [{"member": "F", "r²SCAN+rVV10": 0.47, "CCSD(T) on a cluster": 0.79, "HSE06-D3(BJ)": 0.66, "rev-vdW-DF2": 0.44, "RPBE": 0.93, "ωB97M-V on a cluster": 0.64}, {"member": "Cl", "r²SCAN+rVV10": 1.32, "CCSD(T) on a cluster": 1.63, "HSE06-D3(BJ)": 1.37, "rev-vdW-DF2": 1.18, "RPBE": 1.98, "ωB97M-V on a cluster": 1.5}], "agreement": {"margin": 0.03, "all methods but CCSD(T) on a cluster and RPBE and ωB97M-V on a cluster": {"on_each_member's_sign": {"agree": 2, "disagree": 0}, "on_each_pair's_order": {"agree": 1, "disagree": 0}}, "all methods": {"on_each_member's_sign": {"agree": 2, "disagree": 0}, "on_each_pair's_order": {"agree": 1, "disagree": 0}}, "HSE06-D3(BJ) against r²SCAN+rVV10": {"on_each_member's_sign": {"agree": 2, "disagree": 0}, "on_each_pair's_order": {"agree": 1, "disagree": 0}, "mean_difference": 0.12, "mean_absolute_difference_as_percent_of_the_mean_size": 13.4, "mean_absolute_difference_in_changes_between_members_as_percent_of_their_mean_size": 16.5}, "rev-vdW-DF2 against r²SCAN+rVV10": {"on_each_member's_sign": {"agree": 2, "disagree": 0}, "on_each_pair's_order": {"agree": 1, "disagree": 0}, "mean_difference": -0.085, "mean_absolute_difference_as_percent_of_the_mean_size": 9.5, "mean_absolute_difference_in_changes_between_members_as_percent_of_their_mean_size": 12.9}, "CCSD(T) on a cluster against r²SCAN+rVV10": {"on_each_member's_sign": {"agree": 2, "disagree": 0}, "on_each_pair's_order": {"agree": 1, "disagree": 0}, "mean_difference": 0.315, "mean_absolute_difference_as_percent_of_the_mean_size": 35.2, "mean_absolute_difference_in_changes_between_members_as_percent_of_their_mean_size": 1.2}, "RPBE against r²SCAN+rVV10": {"on_each_member's_sign": {"agree": 2, "disagree": 0}, "on_each_pair's_order": {"agree": 1, "disagree": 0}, "mean_difference": 0.56, "mean_absolute_difference_as_percent_of_the_mean_size": 62.6, "mean_absolute_difference_in_changes_between_members_as_percent_of_their_mean_size": 23.5}, "ωB97M-V on a cluster against r²SCAN+rVV10": {"on_each_member's_sign": {"agree": 2, "disagree": 0}, "on_each_pair's_order": {"agree": 1, "disagree": 0}, "mean_difference": 0.175, "mean_absolute_difference_as_percent_of_the_mean_size": 19.6, "mean_absolute_difference_in_changes_between_members_as_percent_of_their_mean_size": 1.2}}}, {"quantity": "the adsorption energy, in eV", "methods_and_checks": ["Plane-wave PAW DFT on slabs in VASP 6.6.1, with no zero-point terms. A learned potential proposed the structures, r²SCAN+rVV10 converged them, and any other method is a single point on those. Where 17 saddles from the same search were set against experiments, mostly for small molecules on silicon and metals, r²SCAN+rVV10's energy from the gas was off by 0.38 eV on average (70% of their mean size), and too low in 16. Against seven measured activation energies of eliminations from silanes, halodisilanes and germanes in the gas, r²SCAN+rVV10 with zero-point terms was off by 0.18 eV on average (8%), and missed our mark on the changes between like reactions (0.28 eV off, or about 100% of their mean size). On those molecules ωB97M-V (7%) and CCSD(T) (5%) met our marks. The highest step of one atom's removal didn't predict the measured activation energies of eight whole etches of Si and SiO₂, and missed our mark. Three of those, all by halogens or their atoms, had a stage for which no path to a stable product was found, and the other five were off by 0.8 eV on average (about 80%). These checks, and any counts of repeated searches, are from calculations in our DFT code, another code. The quickest 26 of 28 steps that were searched afresh in both codes had the same sort of outcome, though in one a search found only a part of the path. Their r²SCAN+rVV10 barriers and other energies differed by a mean 0.018 eV (under 2%), and by at most 0.05 eV but for two reaction energies (0.13 and 0.28 eV), whose searches probably found different products. The other 2 weren't compared. RPBE has no dispersion term, so can put a state that dispersion binds, as it does a large adsorbed molecule, far too high. The methods' agreement is therefore also counted without it. A value “on a cluster” is a hybrid's on the slab, corrected to the named method on a cluster that is cut from it, and so isn't independent of that hybrid's."], "members": [{"member": "F", "r²SCAN+rVV10": -0.37, "CCSD(T) on a cluster": -0.23, "HSE06-D3(BJ)": -0.26, "rev-vdW-DF2": -0.3, "RPBE": 0.09, "ωB97M-V on a cluster": -0.26}, {"member": "Cl", "r²SCAN+rVV10": -0.17, "CCSD(T) on a cluster": -0.15, "HSE06-D3(BJ)": -0.17, "rev-vdW-DF2": -0.16, "RPBE": 0.06, "ωB97M-V on a cluster": -0.16}], "agreement": {"margin": 0.03, "all methods but CCSD(T) on a cluster and RPBE and ωB97M-V on a cluster": {"on_each_member's_sign": {"agree": 2, "disagree": 0}, "on_each_pair's_order": {"agree": 1, "disagree": 0}}, "all methods": {"on_each_member's_sign": {"agree": 0, "disagree": 2}, "on_each_pair's_order": {"agree": 0, "disagree": 0, "too_close_to_tell": 1}}, "HSE06-D3(BJ) against r²SCAN+rVV10": {"on_each_member's_sign": {"agree": 2, "disagree": 0}, "on_each_pair's_order": {"agree": 1, "disagree": 0}, "mean_difference": 0.055, "mean_absolute_difference_as_percent_of_the_mean_size": 20.4, "mean_absolute_difference_in_changes_between_members_as_percent_of_their_mean_size": 55.0}, "rev-vdW-DF2 against r²SCAN+rVV10": {"on_each_member's_sign": {"agree": 2, "disagree": 0}, "on_each_pair's_order": {"agree": 1, "disagree": 0}, "mean_difference": 0.04, "mean_absolute_difference_as_percent_of_the_mean_size": 14.8, "mean_absolute_difference_in_changes_between_members_as_percent_of_their_mean_size": 30.0}, "CCSD(T) on a cluster against r²SCAN+rVV10": {"on_each_member's_sign": {"agree": 2, "disagree": 0}, "on_each_pair's_order": {"agree": 1, "disagree": 0}, "mean_difference": 0.08, "mean_absolute_difference_as_percent_of_the_mean_size": 29.6, "mean_absolute_difference_in_changes_between_members_as_percent_of_their_mean_size": 60.0}, "RPBE against r²SCAN+rVV10": {"on_each_member's_sign": {"agree": 0, "disagree": 2}, "on_each_pair's_order": {"agree": 0, "disagree": 0, "too_close_to_tell": 1}, "mean_difference": 0.345, "mean_absolute_difference_as_percent_of_the_mean_size": 127.8, "mean_absolute_difference_in_changes_between_members_as_percent_of_their_mean_size": 115.0}, "ωB97M-V on a cluster against r²SCAN+rVV10": {"on_each_member's_sign": {"agree": 2, "disagree": 0}, "on_each_pair's_order": {"agree": 1, "disagree": 0}, "mean_difference": 0.06, "mean_absolute_difference_as_percent_of_the_mean_size": 22.2, "mean_absolute_difference_in_changes_between_members_as_percent_of_their_mean_size": 50.0}}}, {"quantity": "the reaction energy, in eV", "methods_and_checks": ["Plane-wave PAW DFT on slabs in VASP 6.6.1, with no zero-point terms. A learned potential proposed the structures, r²SCAN+rVV10 converged them, and any other method is a single point on those. Where 17 saddles from the same search were set against experiments, mostly for small molecules on silicon and metals, r²SCAN+rVV10's energy from the gas was off by 0.38 eV on average (70% of their mean size), and too low in 16. Against seven measured activation energies of eliminations from silanes, halodisilanes and germanes in the gas, r²SCAN+rVV10 with zero-point terms was off by 0.18 eV on average (8%), and missed our mark on the changes between like reactions (0.28 eV off, or about 100% of their mean size). On those molecules ωB97M-V (7%) and CCSD(T) (5%) met our marks. The highest step of one atom's removal didn't predict the measured activation energies of eight whole etches of Si and SiO₂, and missed our mark. Three of those, all by halogens or their atoms, had a stage for which no path to a stable product was found, and the other five were off by 0.8 eV on average (about 80%). These checks, and any counts of repeated searches, are from calculations in our DFT code, another code. The quickest 26 of 28 steps that were searched afresh in both codes had the same sort of outcome, though in one a search found only a part of the path. Their r²SCAN+rVV10 barriers and other energies differed by a mean 0.018 eV (under 2%), and by at most 0.05 eV but for two reaction energies (0.13 and 0.28 eV), whose searches probably found different products. The other 2 weren't compared. RPBE has no dispersion term, so can put a state that dispersion binds, as it does a large adsorbed molecule, far too high. The methods' agreement is therefore also counted without it. A value “on a cluster” is a hybrid's on the slab, corrected to the named method on a cluster that is cut from it, and so isn't independent of that hybrid's."], "members": [{"member": "F", "r²SCAN+rVV10": -0.62, "CCSD(T) on a cluster": -0.39, "HSE06-D3(BJ)": -0.41, "rev-vdW-DF2": -0.59, "RPBE": -0.22, "ωB97M-V on a cluster": -0.46}, {"member": "Cl", "r²SCAN+rVV10": 0.24, "CCSD(T) on a cluster": 0.46, "HSE06-D3(BJ)": 0.31, "rev-vdW-DF2": 0.15, "RPBE": 0.97, "ωB97M-V on a cluster": 0.36}], "agreement": {"margin": 0.03, "all methods but CCSD(T) on a cluster and RPBE and ωB97M-V on a cluster": {"on_each_member's_sign": {"agree": 2, "disagree": 0}, "on_each_pair's_order": {"agree": 1, "disagree": 0}}, "all methods": {"on_each_member's_sign": {"agree": 2, "disagree": 0}, "on_each_pair's_order": {"agree": 1, "disagree": 0}}, "HSE06-D3(BJ) against r²SCAN+rVV10": {"on_each_member's_sign": {"agree": 2, "disagree": 0}, "on_each_pair's_order": {"agree": 1, "disagree": 0}, "mean_difference": 0.14, "mean_absolute_difference_as_percent_of_the_mean_size": 32.6, "mean_absolute_difference_in_changes_between_members_as_percent_of_their_mean_size": 16.3}, "rev-vdW-DF2 against r²SCAN+rVV10": {"on_each_member's_sign": {"agree": 2, "disagree": 0}, "on_each_pair's_order": {"agree": 1, "disagree": 0}, "mean_difference": -0.03, "mean_absolute_difference_as_percent_of_the_mean_size": 14.0, "mean_absolute_difference_in_changes_between_members_as_percent_of_their_mean_size": 14.0}, "CCSD(T) on a cluster against r²SCAN+rVV10": {"on_each_member's_sign": {"agree": 2, "disagree": 0}, "on_each_pair's_order": {"agree": 1, "disagree": 0}, "mean_difference": 0.225, "mean_absolute_difference_as_percent_of_the_mean_size": 52.3, "mean_absolute_difference_in_changes_between_members_as_percent_of_their_mean_size": 1.2}, "RPBE against r²SCAN+rVV10": {"on_each_member's_sign": {"agree": 2, "disagree": 0}, "on_each_pair's_order": {"agree": 1, "disagree": 0}, "mean_difference": 0.565, "mean_absolute_difference_as_percent_of_the_mean_size": 131.4, "mean_absolute_difference_in_changes_between_members_as_percent_of_their_mean_size": 38.4}, "ωB97M-V on a cluster against r²SCAN+rVV10": {"on_each_member's_sign": {"agree": 2, "disagree": 0}, "on_each_pair's_order": {"agree": 1, "disagree": 0}, "mean_difference": 0.14, "mean_absolute_difference_as_percent_of_the_mean_size": 32.6, "mean_absolute_difference_in_changes_between_members_as_percent_of_their_mean_size": 4.7}}}]}